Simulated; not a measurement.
{"formula": "Zn2Ga7Al2", "space_group": "C2/m", "property": "electric field gradients and quadrupole couplings", "method": {"name": "r²SCAN", "program": "dft", "known_error": "In our tests on 74 crystals, 83 quadrupole couplings of various elements lay typically 10% from the measured ones, and within 25% four times in five, though small ones can be far off."}, "notes": ["The gradients are for atoms at rest. Vzz is the tensor's principal value of largest size. A coupling is the size of eQVzz/h, for the isotope's tabulated quadrupole moment Q (Stone, IAEA, INDC(NDS)-0833, 2021). A site's number counts its element's sites in the structure's order."], "caution": "Some of these results are doubtful; see the notes after them.", "structure": {"cell": {"a": 8.825, "b": 10.418, "c": 4.688, "beta": 114.83}, "sites": [["Zn", "4i", 0.158, 0, 0.6043], ["Ga", "2a", 0, 0, 0], ["Ga", "4i", 0.3427, 0, 0.2667], ["Ga", "8j", 0.166, 0.3005, 0.1495], ["Al", "4h", 0, 0.2491, 0.5]], "relaxed_in": "r²SCAN", "starting_structure": "a calculated one from the Alexandria database"}, "values": {"sites": {"Zn": {"Vzz_1e21_V_per_m2": -1.27, "asymmetry": 0.68, "isotope": "67Zn", "quadrupole_coupling_size_MHz": 3.75, "highest_NQR_line_MHz": 1.05}, "Ga1": {"Vzz_1e21_V_per_m2": 11.6, "asymmetry": 0.41, "isotope": "69Ga", "quadrupole_coupling_size_MHz": 48.1, "highest_NQR_line_MHz": 24.7}, "Ga2": {"Vzz_1e21_V_per_m2": -2.61, "asymmetry": 0.52, "isotope": "69Ga", "quadrupole_coupling_size_MHz": 10.8, "highest_NQR_line_MHz": 5.63}, "Ga3": {"Vzz_1e21_V_per_m2": 4.32, "asymmetry": 0.7, "isotope": "69Ga", "quadrupole_coupling_size_MHz": 17.9, "highest_NQR_line_MHz": 9.65}, "Al": {"Vzz_1e21_V_per_m2": -1.2, "asymmetry": 0.68, "Vzz_axis": "at 26° to its shortest bond (to Ga)", "isotope": "27Al", "quadrupole_coupling_size_MHz": 4.24, "highest_NQR_line_MHz": 1.18}}}, "ground_state": {"method": "r²SCAN", "program": "dft", "energy_above_hull_meV_per_atom": 125, "magnetic_order": "none"}, "notes_on_the_results": {"notes": ["By Löwdin's projections, Al's p orbital along the axis of Vzz holds 0.70 electrons, and the two across it 0.67 each on average. These counts move charge from anions to cations, so they compare only between sites with like neighbours, and to about 0.03 electron. In our tests an imbalance of under 0.2 electron followed the gradient poorly.", "At Zn, Ga1, Ga2 and Ga3, a coarser mesh of k-points may change the gradient by up to a quarter, or by 0.04 × 10²¹ V/m² where it is small.", "The remaining notes are on the crystal's structure and ground state.", "Started from a learned potential's guess instead, DFT relaxes the crystal into another form, with space group C2/m and 18.12 Å³ per atom, which is 6 meV per atom lower, and which the energy above the hull doesn't count."]}, "run_times": {"this_property": ["r²SCAN single point with electric field gradients, 2 runs (11 atoms): 13 s (480 k-points) and 18 s (1,008 k-points) on 16 vCPUs (AMD EPYC).", "r²SCAN single point (11 atoms, 480 k-points): 19 s on 16 vCPUs (AMD EPYC).", "Together these used 13 vCPU-minutes."]}}